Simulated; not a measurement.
{"formula": "La2Ni4Sb3As", "space_group": "P-4m2", "property": "Bader charges", "method": {"name": "r²SCAN, with Bader's analysis of the density", "program": "our DFT code", "known_error": "In our tests on over 100 crystals, our DFT code's and VASP's mean charges of an element differed by 0.01 e in the median, and by about 0.3 e at most, in perchlorates, where our DFT code's match a calculation with all the electrons."}, "notes": ["Sites are numbered by element in the order of the structure's list, and are given only where an element's atoms differ by 0.05 e or more.", "A Bader charge is not an oxidation state: in a salt it's usually smaller, and in an alloy it also counts how the atoms share the space.", "Our own script averages the atoms' charges, and gives any maximum of the density on a bond between two like atoms of a non-metal or metalloid to those atoms.", "Electrons between the atoms, as in an electride, count as an atom's unless the density has a maximum there.", "The values leave out spin–orbit coupling."], "values": {"mean_charges_e": {"La": 1.55, "Ni": -0.34, "Sb": -0.39, "As": -0.57}, "charges_of_unlike_sites_e": {"Sb1": -0.18, "Sb2": -0.5}, "mean_basin_volumes_Å3": {"La": 21.7, "Ni": 14.8, "Sb": 24.0, "As": 20.4}}, "structure": {"cell": {"a": 4.451, "c": 9.843}, "sites": [["La", "2g", 0, 0.5, 0.249], ["Ni", "1a", 0, 0, 0], ["Ni", "1b", 0.5, 0.5, 0], ["Ni", "2g", 0, 0.5, 0.6119], ["Sb", "1c", 0.5, 0.5, 0.5], ["Sb", "2g", 0, 0.5, 0.8713], ["As", "1d", 0, 0, 0.5]], "relaxed_in": "r²SCAN", "starting_structure": "a calculated one from the Alexandria database"}, "ground_state": {"method": "r²SCAN", "program": "our DFT code", "energy_above_hull_meV_per_atom": 18, "magnetic_order": "none"}, "run_times": {"this_property": ["Our DFT code, r²SCAN single point with Bader charges (10 atoms, 486 k-points): 58 s on 4 vCPUs (AMD EPYC)."]}}